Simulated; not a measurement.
{"material": "amorphous B₁O₁.₀₉N₀.₂₇ on monolayer MoSe₂", "family": "amorphous insulators on monolayer channels", "design": {"channel": "MoSe2", "host": "B", "guest": null, "share": 0.4, "nitrogen": 0.2}, "what": "one periodic stack of amorphous B₁O₁.₀₉N₀.₂₇ and monolayer MoSe₂, with two interfaces", "formula": "Mo12B67H8N19O76Se24", "method": "A stack is periodic, with one perfect trigonal prismatic sheet of 12 formula units between the two faces of a film of the insulator. The film was melted and quenched alone by the learned potential PET-MAD, with every mass set to 25 u, and four hydrogens on each face, which extra anions balance (two H₂O in an oxide). Restraints kept it within 21 Å, the anions apart, and each hydrogen on an anion near its face. That potential, with D3's dispersion, laid the sheet on the film and set the stack's height. Then r²SCAN+rVV10 relaxed its atoms for up to about eight steps at Γ, and r²SCAN at one other k-point lined up the sheet and the film's middle by the potentials at their atoms. The insulator's edges are medians over 6 cells of the glass alone, which PET-MAD quenched and r²SCAN relaxed. They are from PBE0 with 1/ε∞ of exact exchange, in one snapshot of PET-MAD's zero-point and 300 K vibrations. The sheet is cut from the 2H crystal, as r²SCAN+rVV10 relaxes that. Its edges are the free sheet's in HSE06, each moved as spin–orbit coupling moves r²SCAN's. The code is our DFT code, but for the crystal, the spin–orbit shifts and the glass's ε∞, which are VASP's.", "check_against_measurements": {"summary": "This method failed its check, against 20 barriers for holes by photoemission on MoS₂ and WS₂ of one or more layers. A change of insulator was 1.31 eV off (root mean square), where 0.5 was allowed and predicting no change gives 1.28. The values were 1.0 eV off, and the worst, one each of TiO₂ and ZnO, 2.5 eV. Three changes of channel on silica were 0.95 eV off, against 0.57. Six conduction edges by internal photoemission were from 0.4 eV too low to 1.4 eV too high. These figures are from before hydrogen was tethered to the anions in the melt. The channel's gap, which the barrier for electrons subtracts, is unchecked, as are the density, the permittivity and the bonds.", "properties": {}}, "caveats": ["The barriers rest on the dipoles of the film's faces, which the potential and the assumed amount of hydrogen set, and the standard errors leave that out. The potential feels no long-range field, and nothing keeps a film unpolarised. So a stack's barriers are for the film's middle, between faces whose own can differ by 2 eV. An insulator that is grown on a sheet may meet it quite differently, and its screening of the sheet's gap isn't included.", "A stack has a gap if r²SCAN gives it over 0.3 eV at its one k-point. The others are averaged in, and the mean is unsound if they are the majority.", "By our own rule, a cell is partly crystallised if its cations' strongest Bragg peak is over half a perfect crystal's. Glassy ones have 0.15 to 0.4 of it, and some lie between.", "The hybrid's gaps of these glasses can miss those of real films by about 2 eV either way. Silica's is 9.9 eV against a measured 8.9 (Afanas'ev and Stesmans, 2000).", "The quick quench leaves defects in some films, such as molecules of water, or silicon with under four anions."], "this_stack": {"electron_barrier_ev": 2.869, "hole_barrier_ev": 3.7, "r2scan_gap_at_one_k_point_ev": 2.0}, "mean_of_all_stacks": {"electron_barrier_ev": 2.953, "hole_barrier_ev": 3.617, "percent_with_a_gap": 81.25}, "partly_crystallised": false, "strongest_bragg_peak_of_the_cations": 0.095, "closest_pair_across_without_hydrogen": {"atoms": "Se–B", "angstrom": 2.93}, "hydrogens_on_no_anion": 0, "oxygens_with_two_or_more_hydrogens": 0, "quench_ps": 14.4, "structure_from_learned_potential": {"lattice_angstrom": [[11.46, 0.0, 0.0], [-5.73, 9.924, 0.0], [0.0, 0.0, 28.092]], "sites_fractional": [["Mo", 0.1573, 0.6581, 0.0591], ["Se", 0.8239, 0.3248, 0.9995], ["Se", 0.8244, 0.3254, 0.1172], ["Mo", 0.3246, 0.9928, 0.0591], ["Se", 0.9917, 0.6591, 0.9998], ["Se", 0.9905, 0.6587, 0.1176], ["Mo", 0.1577, 0.1586, 0.0584], ["Se", 0.8254, 0.826, 0.9995], ["Se", 0.8241, 0.8258, 0.1172], ["Mo", 0.3253, 0.4928, 0.0583], ["Se", 0.9913, 0.1586, 0.9994], ["Se", 0.991, 0.1585, 0.1173], ["Mo", 0.4924, 0.8257, 0.0587], ["Se", 0.1574, 0.4913, 0.0], ["Se", 0.1579, 0.4913, 0.1173], ["Mo", 0.4913, 0.3257, 0.0583], ["Se", 0.1583, 0.9916, 0.9999], ["Se", 0.1576, 0.9926, 0.1177], ["Mo", 0.6582, 0.6594, 0.0583], ["Se", 0.3245, 0.3253, 0.9992], ["Se", 0.3246, 0.3261, 0.117], ["Mo", 0.8245, 0.9924, 0.0583], ["Se", 0.4917, 0.6594, 0.9992], ["Se", 0.4916, 0.659, 0.1173], ["Mo", 0.6578, 0.1587, 0.0585], ["Se", 0.3245, 0.8254, 0.0014], ["Se", 0.3252, 0.8256, 0.1175], ["Mo", 0.8249, 0.4921, 0.0583], ["Se", 0.4906, 0.1582, 0.9997], ["Se", 0.4915, 0.1597, 0.1177], ["Mo", 0.9913, 0.8257, 0.0587], ["Se", 0.6586, 0.4924, 0.9992], ["Se", 0.6583, 0.4926, 0.117], ["Mo", 0.9905, 0.3246, 0.0584], ["Se", 0.6578, 0.9926, 0.9994], ["Se", 0.6582, 0.9925, 0.1175], ["O", 0.6622, 0.5895, 0.4446], ["O", 0.0623, 0.9062, 0.8258], ["B", 0.5085, 0.415, 0.8183], ["N", 0.4373, 0.1223, 0.7439], ["N", 0.9991, 0.4055, 0.8111], ["O", 0.513, 0.8712, 0.5356], ["B", 0.7686, 0.0635, 0.3134], ["O", 0.5479, 0.7007, 0.2914], ["B", 0.8128, 0.2991, 0.7145], ["B", 0.0421, 0.3957, 0.504], ["O", 0.2364, 0.4741, 0.8008], ["N", 0.6325, 0.787, 0.453], ["O", 0.5098, 0.0023, 0.598], ["B", 0.2853, 0.8913, 0.3332], ["O", 0.7916, 0.9524, 0.5101], ["O", 0.7541, 0.7415, 0.2568], ["B", 0.6175, 0.1573, 0.4693], ["B", 0.8086, 0.4962, 0.3048], ["O", 0.7714, 0.4942, 0.4028], ["B", 0.8842, 0.838, 0.3742], ["B", 0.9409, 0.6657, 0.5606], ["B", 0.3627, 0.0209, 0.7087], ["O", 0.1191, 0.509, 0.7375], ["O", 0.6065, 0.9558, 0.8602], ["O", 0.2182, 0.5347, 0.3079], ["B", 0.3899, 0.038, 0.4958], ["N", 0.7646, 0.3596, 0.3075], ["B", 0.999, 0.4441, 0.7619], ["O", 0.2558, 0.1792, 0.743], ["B", 0.4183, 0.7666, 0.7749], ["O", 0.0093, 0.6987, 0.6978], ["B", 0.7657, 0.606, 0.4155], ["O", 0.6506, 0.7766, 0.8652], ["O", 0.7675, 0.025, 0.4338], ["B", 0.6112, 0.6513, 0.8545], ["B", 0.6645, 0.2199, 0.8299], ["B", 0.38, 0.2551, 0.5166], ["O", 0.5776, 0.2222, 0.625], ["O", 0.7682, 0.3465, 0.8406], ["O", 0.3521, 0.6552, 0.7467], ["O", 0.9312, 0.0252, 0.5757], ["O", 0.5266, 0.7809, 0.8004], ["O", 0.1781, 0.7719, 0.3445], ["B", 0.9023, 0.4023, 0.8461], ["O", 0.921, 0.5344, 0.5451], ["O", 0.2017, 0.078, 0.8816], ["O", 0.2898, 0.9952, 0.3056], ["B", 0.5031, 0.089, 0.6303], ["B", 0.9864, 0.2164, 0.6865], ["O", 0.0128, 0.7047, 0.8658], ["O", 0.9879, 0.3827, 0.2939], ["O", 0.191, 0.975, 0.5708], ["N", 0.5722, 0.1431, 0.8677], ["O", 0.7394, 0.44, 0.6544], ["B", 0.0872, 0.4842, 0.32], ["N", 0.2352, 0.8998, 0.7239], ["B", 0.2281, 0.36, 0.5073], ["B", 0.8099, 0.9925, 0.5563], ["B", 0.1225, 0.8322, 0.6938], ["O", 0.2717, 0.2733, 0.5117], ["O", 0.3428, 0.717, 0.4867], ["O", 0.8984, 0.6421, 0.6168], ["B", 0.0473, 0.6144, 0.8837], ["N", 0.8404, 0.6177, 0.2999], ["B", 0.5317, 0.4133, 0.5781], ["B", 0.7229, 0.6302, 0.548], ["B", 0.6162, 0.6611, 0.2601], ["O", 0.0623, 0.5382, 0.3601], ["O", 0.9779, 0.1786, 0.6395], ["O", 0.8817, 0.2331, 0.7019], ["O", 0.5103, 0.3335, 0.6834], ["O", 0.1137, 0.0777, 0.6261], ["B", 0.057, 0.6034, 0.5364], ["B", 0.3834, 0.2069, 0.7596], ["O", 0.1598, 0.6964, 0.2226], ["B", 0.2361, 0.5439, 0.7611], ["O", 0.8811, 0.8401, 0.3256], ["O", 0.2994, 0.3303, 0.6778], ["O", 0.9274, 0.3643, 0.4812], ["B", 0.1975, 0.8717, 0.5484], ["N", 0.1837, 0.663, 0.8999], ["B", 0.5833, 0.9643, 0.5727], ["O", 0.2054, 0.6887, 0.4194], ["O", 0.7903, 0.17, 0.2858], ["B", 0.5915, 0.8423, 0.841], ["O", 0.431, 0.3755, 0.6101], ["O", 0.5009, 0.3491, 0.5345], ["B", 0.0883, 0.0138, 0.8546], ["B", 0.1509, 0.6668, 0.3736], ["B", 0.9877, 0.7247, 0.6515], ["O", 0.491, 0.0524, 0.4649], ["B", 0.2807, 0.5183, 0.2684], ["O", 0.7109, 0.9952, 0.583], ["B", 0.7586, 0.5248, 0.6202], ["O", 0.3593, 0.136, 0.4991], ["O", 0.0855, 0.2254, 0.7166], ["B", 0.9963, 0.1729, 0.8628], ["O", 0.7086, 0.1711, 0.5053], ["N", 0.5702, 0.5292, 0.8445], ["O", 0.6375, 0.6561, 0.5213], ["O", 0.8836, 0.175, 0.8769], ["B", 0.8361, 0.0187, 0.3947], ["B", 0.4181, 0.347, 0.6585], ["B", 0.6887, 0.3583, 0.4065], ["O", 0.4227, 0.9466, 0.3441], ["O", 0.3758, 0.8575, 0.7787], ["B", 0.5633, 0.7735, 0.4085], ["O", 0.3848, 0.8343, 0.2425], ["B", 0.1316, 0.9719, 0.6133], ["O", 0.8385, 0.0878, 0.3547], ["N", 0.5466, 0.5367, 0.2353], ["B", 0.5859, 0.1815, 0.7455], ["B", 0.0755, 0.7955, 0.8297], ["N", 0.0924, 0.7368, 0.5517], ["O", 0.0918, 0.3102, 0.5047], ["O", 0.8829, 0.4166, 0.7399], ["B", 0.3272, 0.7167, 0.4342], ["B", 0.6208, 0.3109, 0.6675], ["O", 0.858, 0.709, 0.5401], ["B", 0.4273, 0.0492, 0.3149], ["B", 0.2509, 0.8419, 0.7669], ["O", 0.5342, 0.1644, 0.2999], ["N", 0.4535, 0.3095, 0.7932], ["O", 0.1488, 0.7666, 0.7983], ["O", 0.3025, 0.5987, 0.2298], ["B", 0.6158, 0.8158, 0.3182], ["N", 0.6994, 0.2819, 0.444], ["O", 0.6477, 0.1652, 0.7859], ["B", 0.2824, 0.709, 0.2314], ["B", 0.7949, 0.2868, 0.4792], ["B", 0.2905, 0.7919, 0.8954], ["B", 0.2612, 0.5811, 0.506], ["B", 0.8305, 0.7335, 0.2939], ["B", 0.6267, 0.2691, 0.3263], ["O", 0.905, 0.9501, 0.399], ["B", 0.7311, 0.9233, 0.4676], ["B", 0.4192, 0.4178, 0.2454], ["B", 0.517, 0.0022, 0.8718], ["B", 0.8505, 0.3039, 0.2959], ["N", 0.6688, 0.2493, 0.7065], ["O", 0.6301, 0.8059, 0.3666], ["B", 0.2156, 0.244, 0.7121], ["O", 0.6731, 0.9383, 0.297], ["O", 0.4015, 0.0202, 0.6632], ["N", 0.3196, 0.9101, 0.5195], ["B", 0.1147, 0.3907, 0.823], ["N", 0.1273, 0.5354, 0.5196], ["O", 0.5945, 0.2889, 0.3709], ["O", 0.9577, 0.4806, 0.8867], ["N", 0.6704, 0.5264, 0.5843], ["O", 0.3143, 0.4998, 0.5015], ["O", 0.8644, 0.7275, 0.3994], ["B", 0.3953, 0.8417, 0.5167], ["O", 0.9938, 0.0534, 0.857], ["N", 0.0908, 0.8626, 0.6465], ["O", 0.4053, 0.2968, 0.2326], ["N", 0.3871, 0.9109, 0.889], ["B", 0.0073, 0.0953, 0.6144], ["B", 0.6449, 0.677, 0.4736], ["O", 0.1098, 0.2941, 0.8525], ["O", 0.4272, 0.7324, 0.4059], ["O", 0.3168, 0.4226, 0.2691], ["H", 0.468, 0.836, 0.2492], ["H", 0.6092, 0.5183, 0.2154], ["H", 0.3205, 0.2204, 0.2419], ["H", 0.0925, 0.6061, 0.2141], ["H", 0.263, 0.0438, 0.8781], ["H", 0.803, 0.0879, 0.8796], ["H", 0.538, 0.1903, 0.8889], ["H", 0.2005, 0.5934, 0.9158]]}, "structure_after_r2scan": {"lattice_angstrom": [[11.46, 0.0, 0.0], [-5.73, 9.924, 0.0], [0.0, 0.0, 28.092]], "sites_fractional": [["Mo", 0.1428, 0.6144, 0.0576], ["Se", 0.8095, 0.2819, 0.9971], ["Se", 0.8093, 0.2812, 0.1157], ["Mo", 0.3099, 0.9493, 0.0567], ["Se", 0.9767, 0.6158, 0.9986], ["Se", 0.9757, 0.6152, 0.1163], ["Mo", 0.1433, 0.115, 0.0561], ["Se", 0.8111, 0.7823, 0.9972], ["Se", 0.8094, 0.7819, 0.1156], ["Mo", 0.3101, 0.4488, 0.0563], ["Se", 0.9766, 0.1155, 0.9973], ["Se", 0.9767, 0.1149, 0.1154], ["Mo", 0.4785, 0.7818, 0.0566], ["Se", 0.1427, 0.4489, 0.9976], ["Se", 0.1433, 0.4473, 0.1161], ["Mo", 0.4766, 0.2821, 0.0562], ["Se", 0.1433, 0.948, 0.9969], ["Se", 0.1439, 0.9498, 0.1159], ["Mo", 0.6438, 0.6148, 0.056], ["Se", 0.3098, 0.2823, 0.9969], ["Se", 0.3093, 0.2815, 0.1151], ["Mo", 0.8099, 0.9487, 0.0563], ["Se", 0.4771, 0.6152, 0.9969], ["Se", 0.4778, 0.6143, 0.1154], ["Mo", 0.6429, 0.115, 0.0563], ["Se", 0.3097, 0.7805, 0.9993], ["Se", 0.3125, 0.7831, 0.1154], ["Mo", 0.8094, 0.448, 0.0567], ["Se", 0.4756, 0.1148, 0.9971], ["Se", 0.4768, 0.116, 0.1157], ["Mo", 0.9773, 0.783, 0.057], ["Se", 0.6438, 0.448, 0.9968], ["Se", 0.643, 0.4484, 0.1154], ["Mo", 0.9761, 0.2817, 0.0565], ["Se", 0.6434, 0.9488, 0.9969], ["Se", 0.644, 0.9491, 0.1157], ["O", 0.6797, 0.5935, 0.4384], ["O", 0.1043, 0.9628, 0.8356], ["B", 0.5077, 0.4257, 0.8136], ["N", 0.4147, 0.1248, 0.7414], ["N", 0.97, 0.4156, 0.8173], ["O", 0.4886, 0.8625, 0.5349], ["B", 0.789, 0.0765, 0.3251], ["O", 0.5854, 0.7209, 0.2885], ["B", 0.7916, 0.2916, 0.7144], ["B", 0.0646, 0.3824, 0.5139], ["O", 0.2123, 0.5074, 0.8076], ["N", 0.6117, 0.763, 0.4543], ["O", 0.4849, 0.992, 0.598], ["B", 0.3211, 0.9347, 0.3248], ["O", 0.7536, 0.9136, 0.518], ["O", 0.8024, 0.7602, 0.2679], ["B", 0.6305, 0.1693, 0.484], ["B", 0.8601, 0.5229, 0.3203], ["O", 0.8361, 0.5176, 0.4287], ["B", 0.9038, 0.8494, 0.3896], ["B", 0.9345, 0.6506, 0.5555], ["B", 0.3387, 0.0251, 0.7062], ["O", 0.0843, 0.5014, 0.7407], ["O", 0.5802, 0.9579, 0.8562], ["O", 0.2549, 0.5607, 0.2948], ["B", 0.3813, 0.0497, 0.4931], ["N", 0.8162, 0.3861, 0.3238], ["B", 0.967, 0.4389, 0.7668], ["O", 0.245, 0.1965, 0.7423], ["B", 0.3901, 0.7756, 0.7732], ["O", 0.9974, 0.6917, 0.6934], ["B", 0.8076, 0.6206, 0.4268], ["O", 0.6451, 0.7925, 0.8549], ["O", 0.7399, 0.0035, 0.4433], ["B", 0.6117, 0.6684, 0.8438], ["B", 0.6242, 0.2134, 0.8317], ["B", 0.3914, 0.2646, 0.5015], ["O", 0.5641, 0.2171, 0.6221], ["O", 0.7299, 0.3335, 0.8466], ["O", 0.3146, 0.6655, 0.745], ["O", 0.8953, 0.9895, 0.5827], ["O", 0.5018, 0.7863, 0.7952], ["O", 0.2139, 0.8095, 0.3273], ["B", 0.8645, 0.411, 0.8489], ["O", 0.92, 0.5203, 0.5408], ["O", 0.2546, 0.1446, 0.8846], ["O", 0.3365, 0.0501, 0.3021], ["B", 0.4818, 0.0848, 0.6286], ["B", 0.9735, 0.2204, 0.6833], ["O", 0.0122, 0.7469, 0.8721], ["O", 0.0224, 0.3967, 0.2925], ["O", 0.1574, 0.9627, 0.5632], ["N", 0.5226, 0.1304, 0.8666], ["O", 0.7361, 0.4295, 0.6528], ["B", 0.1281, 0.5117, 0.3106], ["N", 0.2116, 0.9052, 0.7218], ["B", 0.2693, 0.3947, 0.4873], ["B", 0.7738, 0.9571, 0.5638], ["B", 0.1054, 0.8284, 0.6899], ["O", 0.3514, 0.3462, 0.4803], ["O", 0.3254, 0.7339, 0.478], ["O", 0.8944, 0.6269, 0.6113], ["B", 0.0189, 0.6336, 0.8838], ["N", 0.8863, 0.6434, 0.3167], ["B", 0.5263, 0.3872, 0.5743], ["B", 0.712, 0.6022, 0.5432], ["B", 0.6647, 0.683, 0.2628], ["O", 0.1081, 0.5773, 0.3482], ["O", 0.9583, 0.1673, 0.6378], ["O", 0.8705, 0.2395, 0.6982], ["O", 0.5046, 0.3369, 0.6793], ["O", 0.0966, 0.0671, 0.624], ["B", 0.0544, 0.5941, 0.5308], ["B", 0.3675, 0.2122, 0.7595], ["O", 0.1914, 0.7299, 0.2226], ["B", 0.2044, 0.5565, 0.7639], ["O", 0.9041, 0.8569, 0.3409], ["O", 0.2913, 0.3294, 0.6712], ["O", 0.9318, 0.298, 0.5203], ["B", 0.18, 0.8683, 0.5415], ["N", 0.1476, 0.6505, 0.8978], ["B", 0.556, 0.9481, 0.5748], ["O", 0.2227, 0.7412, 0.4068], ["O", 0.8215, 0.1875, 0.2986], ["B", 0.5722, 0.8498, 0.835], ["O", 0.4217, 0.3582, 0.6037], ["O", 0.4979, 0.3175, 0.5317], ["B", 0.1316, 0.0714, 0.8641], ["B", 0.1825, 0.7099, 0.3596], ["B", 0.9815, 0.7137, 0.646], ["O", 0.5028, 0.0828, 0.4702], ["B", 0.3238, 0.5566, 0.2549], ["O", 0.6742, 0.9602, 0.5898], ["B", 0.7559, 0.5087, 0.6166], ["O", 0.3304, 0.1334, 0.4881], ["O", 0.08, 0.2415, 0.7115], ["B", 0.0063, 0.2055, 0.8734], ["O", 0.6911, 0.156, 0.5252], ["N", 0.5781, 0.5468, 0.8351], ["O", 0.6208, 0.6197, 0.5166], ["O", 0.8822, 0.1862, 0.8852], ["B", 0.8276, 0.0133, 0.4081], ["B", 0.4094, 0.3418, 0.653], ["B", 0.7504, 0.3812, 0.4289], ["O", 0.4496, 0.9865, 0.3457], ["O", 0.3512, 0.8684, 0.7796], ["B", 0.5611, 0.7697, 0.4077], ["O", 0.4184, 0.8778, 0.2392], ["B", 0.1121, 0.9613, 0.6083], ["O", 0.8434, 0.0914, 0.3692], ["N", 0.6041, 0.5635, 0.2353], ["B", 0.5624, 0.1795, 0.7444], ["B", 0.0811, 0.8355, 0.8361], ["N", 0.0861, 0.7284, 0.5445], ["O", 0.1426, 0.3242, 0.5059], ["O", 0.8479, 0.3989, 0.7447], ["B", 0.3326, 0.7489, 0.426], ["B", 0.6093, 0.304, 0.6653], ["O", 0.8458, 0.6864, 0.5344], ["B", 0.4657, 0.1013, 0.3214], ["B", 0.2277, 0.8558, 0.7673], ["O", 0.5758, 0.2221, 0.3165], ["N", 0.4427, 0.3098, 0.7943], ["O", 0.1257, 0.7889, 0.7993], ["O", 0.3497, 0.649, 0.2202], ["B", 0.6402, 0.8253, 0.3204], ["N", 0.7451, 0.2924, 0.4652], ["O", 0.618, 0.1672, 0.7868], ["B", 0.3193, 0.7519, 0.2265], ["B", 0.808, 0.2675, 0.5066], ["B", 0.2647, 0.7742, 0.8965], ["B", 0.2556, 0.5924, 0.4907], ["B", 0.8681, 0.7537, 0.3082], ["B", 0.6799, 0.3063, 0.3451], ["O", 0.8995, 0.9484, 0.4156], ["B", 0.7003, 0.8942, 0.4747], ["B", 0.468, 0.4523, 0.2355], ["B", 0.4833, 0.9922, 0.8705], ["B", 0.889, 0.3234, 0.3052], ["N", 0.6475, 0.2369, 0.7047], ["O", 0.6366, 0.7959, 0.3681], ["B", 0.2078, 0.2547, 0.708], ["O", 0.6999, 0.9546, 0.3047], ["O", 0.3769, 0.0234, 0.6604], ["N", 0.3092, 0.9209, 0.5152], ["B", 0.0938, 0.4192, 0.8309], ["N", 0.13, 0.5302, 0.5138], ["O", 0.6591, 0.3214, 0.3913], ["O", 0.9076, 0.5095, 0.8838], ["N", 0.6652, 0.5008, 0.58], ["O", 0.3168, 0.5277, 0.4732], ["O", 0.9059, 0.7453, 0.4129], ["B", 0.3801, 0.8486, 0.5129], ["O", 0.0297, 0.0999, 0.8707], ["N", 0.081, 0.8526, 0.6406], ["O", 0.4493, 0.331, 0.2208], ["N", 0.3641, 0.8924, 0.8918], ["B", 0.9844, 0.0776, 0.6159], ["B", 0.637, 0.657, 0.4701], ["O", 0.1048, 0.3355, 0.8631], ["O", 0.4353, 0.7572, 0.4011], ["O", 0.3604, 0.4617, 0.2522], ["H", 0.5051, 0.8839, 0.2417], ["H", 0.6703, 0.5414, 0.2198], ["H", 0.3571, 0.2594, 0.2231], ["H", 0.1296, 0.6432, 0.2093], ["H", 0.3228, 0.1259, 0.871], ["H", 0.8127, 0.0937, 0.8897], ["H", 0.4988, 0.1732, 0.8931], ["H", 0.1515, 0.5679, 0.9083]]}, "definitions": "The barrier for holes is the channel's valence edge less the insulator's, and that for electrons is the insulator's conduction edge less the channel's. By our own rule, the glass's valence edge passes over one filled level for every 20 anions, which in oxides usually puts it 0.2 to 0.7 eV under the highest, and with nitrogen can put it further. Its conduction edge passes over up to as many empty levels that are spread over fewer than ten atoms.", "run_times": ["r²SCAN and HSE06 on the channel in our DFT code, 2 runs (3 to 12 atoms): 10 to 58 s each on 16 vCPUs (AMD EPYC).", "melt, quench and vibrations of the glass with PET-MAD, 6 runs (137 atoms): 1,628 to 3,449 s each on 4 vCPUs (AMD EPYC, Intel Xeon).", "r²SCAN relaxation of the glass in our DFT code, 6 runs (137 atoms): 357 to 791 s each on 16 vCPUs (AMD EPYC, Intel Xeon).", "levels of the glass in our DFT code, once with HSE06 and twice with dielectric-dependent PBE0, 6 runs (137 atoms): 206 to 301 s each on 16 vCPUs (AMD EPYC).", "melt and quench of the film with PET-MAD, 16 runs (170 atoms): 2,036 to 6,498 s each on 4 vCPUs (AMD EPYC, Intel Xeon).", "relaxation of the sheet on the film with PET-MAD and D3, 16 runs (206 atoms): 356 to 1,137 s each on 4 vCPUs (AMD EPYC, Intel Xeon).", "r²SCAN+rVV10 relaxation of the stack in our DFT code, 16 runs (206 atoms): 74 to 151 s each on 16 vCPUs (AMD EPYC, Intel Xeon)."]}